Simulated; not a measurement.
{"formula": "NaU(SO4)2·H2O", "space_group": "P3_221", "property": "orbital make-up of the electronic states", "method": {"name": "r²SCAN+U (U = 1 eV on uranium), with Löwdin's projections of the states", "program": "dft", "known_error": "We haven't tested it with a U on an f shell, and without a U another choice of orbitals often changes a share by 10 to 60% of itself, and typically moves a centre by 0.1 eV, or by 0.3 for an early metal's d and 0.7 for a metal's p."}, "notes": ["The DFT code projects the states on free atoms' orbitals, made orthogonal by Löwdin's method, and our own script averages over energy, so counts and shares are approximate.", "A shell's centre is the mean energy of the middle 80% of its filled states, over all its element's atoms, and its marks are the means around their 10% and 90% points. Its count includes its share of the bonds, so a formally empty shell has one too.", "Energies are from the valence-band top, and states are counted down to −12 eV. A shell may have gaps between its marks, so its centre is a mean and needn't be a level. Weight in a distant band can pull a mark far out, and the centre too.", "The U lowers the filled states of the shell that it acts on and raises the empty ones, so these figures depend on its size.", "In reality the 5f states of U are much changed by spin–orbit coupling and by correlation, which are left out, so their figures are only a rough guide.", "The shares of the highest filled and the lowest empty state are means over any states that are degenerate with them. Those within 0.3 eV can differ, since a flatter band nearby can outweigh that state.", "The rest of the states lies in shells that aren't named, such as most elements' outer s, or in no orbital, as between the atoms. At the lowest empty state it is so large that the named shells are a poor description. Most metals' empty p shells aren't projected on, so their neighbours' counts and shares take in part of that weight.", "The d shell of U is wide enough to take in part of the neighbours' states, so its weight in the filled states can be too high.", "The remaining notes are on the crystal's structure and ground state.", "The ground state's moments on uranium are the spins alone, without the orbital moments that spin–orbit coupling brings. The real moments on uranium, and their order, may be quite different, or they may vanish.", "In our tests on UO₂, CeO₂ and CeF₃, the gap in r²SCAN+U was about 1 to 3 eV too narrow (against the measured gaps in Chen and Kaltsoyannis, J. Phys. Chem. C 126, 11426, 2022; Lukens et al., Chemical Science, 2023; and Itoh et al., Journal of Luminescence, 2009).", "With spin–orbit coupling a gap in r²SCAN+U is usually too narrow, so it needn't be nearer the real one than the gap without.", "r²SCAN+U can choose the wrong magnetic order, or give one to a crystal that really has none."], "caution": "Some of these results are doubtful; see the notes after them.", "values": {"filled_shells": {"U 6d": {"electrons_per_atom": 1.0, "centre_eV": -7.2, "lower_mark_eV": -9.9, "upper_mark_eV": -4.4}, "U 5f": {"electrons_per_atom": 3.2, "centre_eV": -0.05, "lower_mark_eV": -2.3, "upper_mark_eV": 0.0}, "H 1s": {"electrons_per_atom": 0.3, "centre_eV": -10.26, "lower_mark_eV": -10.8, "upper_mark_eV": -7.6}, "S 3p": {"electrons_per_atom": 1.2, "centre_eV": -9.64, "lower_mark_eV": -10.0, "upper_mark_eV": -8.1}, "O 2p": {"electrons_per_atom": 4.7, "centre_eV": -6.27, "lower_mark_eV": -9.8, "upper_mark_eV": -4.0}}, "shares_within_0.3_eV_of_the_valence_band_top_percent": {"U 5f": 96, "O 2p": 2, "U 6d": 1, "the rest": 1}, "shares_within_0.3_eV_of_the_conduction_band_bottom_percent": {"U 5f": 88, "U 6d": 7, "O 2p": 2, "S 3p": 1, "the rest": 3}, "shares_of_the_highest_filled_state_percent": {"U 5f": 95, "O 2p": 3, "U 6d": 1}, "shares_of_the_lowest_empty_state_percent": {"U 5f": 24, "H 1s": 8, "U 6d": 2, "O 2p": 1, "the rest": 66}, "other_spins_edge_below_the_valence_band_top_eV": 3.8, "other_spins_edge_above_the_conduction_band_bottom_eV": 0.1, "top_and_bottom_have_opposite_spins": false}, "structure": {"cell": {"a": 7.071, "c": 12.878}, "sites": [["Na", "3a", 0.4736, 0, "2/3"], ["U", "3b", 0.4342, 0, "1/6"], ["H", "6c", 0.0463, 0.1001, 0.1304], ["S", "6c", 0.0109, 0.4525, 0.5865], ["O", "3b", 0.0786, 0, "1/6"], ["O", "6c", 0.1204, 0.6166, 0.155], ["O", "6c", 0.1313, 0.3905, 0.0146], ["O", "6c", 0.1309, 0.6376, 0.6592], ["O", "6c", 0.1622, 0.4079, 0.5263]], "relaxed_in": "r²SCAN+U (U = 1 eV on uranium)", "starting_structure": "a measured one from the Crystallography Open Database"}, "ground_state": {"method": "r²SCAN+U", "program": "dft", "energy_above_hull_meV_per_atom": 14, "magnetic_order": "ferromagnetic", "kind_of_order_is_decided_in_this_method": false}, "notes_on_the_results": {"notes": ["What a shell has below the lowest energy that is counted, as in the 2s bands of N, O and F, is left out, so its count can be short. That limit may run through a band here, so the marks and centres of H 1s may depend on it.", "The remaining notes are on the crystal's structure and ground state.", "The magnetic order is undecided, since the lowest states are too close to rank with confidence.", "The electrons with a U may settle in several states, and this is the lowest that a search found in this cell.", "The ground state's band edges weren't searched for again with spin–orbit coupling, so its gap with that may be too wide."]}, "run_times": {"this_property": ["r²SCAN+U single point with density of states (45 atoms, 48 k-points, 405-point k-mesh for the density of states, spin-polarised): 3.5 min on 16 vCPUs (AMD EPYC)."]}}